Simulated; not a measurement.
{"formula": "Sc2MoMn3", "space_group": "C2/m", "property": "Bader charges", "method": {"name": "r²SCAN, with Bader's analysis of the density", "program": "our DFT code", "known_error": "In our tests on over 100 crystals, our DFT code's and VASP's mean charges of an element differed by 0.01 e in the median, and by about 0.3 e at most, in perchlorates, where our DFT code's match a calculation with all the electrons."}, "notes": ["A Bader charge is not an oxidation state: in a salt it's usually smaller, and in an alloy it also counts how the atoms share the space.", "Our own script averages the atoms' charges, and gives any maximum of the density on a bond between two like atoms of a non-metal or metalloid to those atoms.", "Electrons between the atoms, as in an electride, count as an atom's unless the density has a maximum there.", "The remaining notes are on the crystal's structure and ground state.", "r²SCAN can give a metal moments that are too large, or that the real one lacks, and can choose the wrong order.", "r²SCAN's large moments on Mn made several metals' volumes over 5% too large in our tests."], "caution": "The crystal's structure or ground state is in some doubt; see the notes after the results.", "values": {"mean_charges_e": {"Sc": 1.44, "Mo": -1.13, "Mn": -0.59}, "mean_basin_volumes_Å3": {"Sc": 11.9, "Mo": 23.6, "Mn": 18.1}}, "structure": {"cell": {"a": 9.134, "b": 5.228, "c": 5.15, "beta": 124.24}, "sites": [["Sc", "4i", 0.3751, 0, 0.6267], ["Mo", "2a", 0, 0, 0], ["Mn", "2c", 0, 0, 0.5], ["Mn", "4e", 0.25, 0.25, 0]], "relaxed_in": "r²SCAN", "starting_structure": "a calculated one from the Alexandria database"}, "ground_state": {"method": "r²SCAN", "program": "our DFT code", "energy_above_hull_meV_per_atom": 71, "magnetic_order": "antiferromagnetic"}, "notes_on_the_results": {"notes": ["The remaining notes are on the crystal's structure and ground state.", "In its magnetic order, a distortion shifts atoms by up to 0.06 Å, which is averaged out in the structure that is given."]}, "run_times": {"this_property": ["Our DFT code, r²SCAN single point with Bader charges (12 atoms, 512 k-points, spin-polarised): 92 s on 16 vCPUs (AMD EPYC)."]}}